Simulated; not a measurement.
{"formula": "Ba2SrPt2", "space_group": "C2/m", "property": "Bader charges", "method": {"name": "r²SCAN, with Bader's analysis of the density", "program": "our DFT code", "known_error": "In our tests on over 100 crystals, our DFT code's and VASP's mean charges of an element differed by 0.01 e in the median, and by about 0.3 e at most, in perchlorates, where our DFT code's match a calculation with all the electrons."}, "notes": ["A Bader charge is not an oxidation state: in a salt it's usually smaller, and in an alloy it also counts how the atoms share the space.", "Our own script averages the atoms' charges, and gives any maximum of the density on a bond between two like atoms of a non-metal or metalloid to those atoms.", "Electrons between the atoms, as in an electride, count as an atom's unless the density has a maximum there.", "The values leave out spin–orbit coupling."], "structure": {"cell": {"a": 12.016, "b": 4.228, "c": 7.458, "beta": 114.11}, "sites": [["Ba", "4i", 0.1774, 0, 0.6581], ["Sr", "2a", 0, 0, 0], ["Pt", "4i", 0.4605, 0, 0.661]], "relaxed_in": "r²SCAN", "starting_structure": "a calculated one from the Alexandria database"}, "values": {"mean_charges_e": {"Ba": 1.04, "Sr": 1.19, "Pt": -1.64}, "mean_basin_volumes_Å3": {"Ba": 33.6, "Sr": 26.7, "Pt": 39.5}}, "ground_state": {"method": "r²SCAN", "program": "our DFT code", "energy_above_hull_meV_per_atom": 59, "magnetic_order": "none"}, "run_times": {"this_property": ["Our DFT code, r²SCAN single point with Bader charges (5 atoms, 525 k-points, spin-polarised): 33 s on 16 vCPUs (AMD EPYC)."]}}